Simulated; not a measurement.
{"series": "CCNH*, on the clean faces of conductors", "what_changes": "the face", "about": "These values are gathered from the members' own records, and the series may have further members that aren't given here. A pair of members is compared in the methods that have both. The methods disagree on it if two put it in opposite orders, each by more than any stated margin, and it's otherwise too close to tell if one is within that margin. Signs are counted likewise. A percentage is null where the mean size is within the margin. Agreement between methods doesn't show that they're right.", "quantities": [{"quantity": "the energy of 2 CH4(g) + NH3(g) → CCNH* + 5 H2(g), in eV", "methods_and_checks": ["Plane-wave PAW DFT. rev-vdW-DF2 made the structures and vibrations, from starts that learned potentials proposed, and r²SCAN+rVV10, optB88-vdW and RPBE are single points on those structures. optB88-vdW is close kin to rev-vdW-DF2, so their agreement shows little, and RPBE has no dispersion, so it binds large fragments too weakly. A star marks what is adsorbed. Each fragment is alone in its cell on a clean face, where a film that grows is crowded and rough. Energies are electronic, with no zero-point energy unless they say so. Against 9 binding energies of H, O and small molecules on Ru, Rh and Ir, derived from measurements, the mean absolute error was 0.33 eV (29% of the mean size) in rev-vdW-DF2, 0.49 (43%) in r²SCAN+rVV10, 0.33 (29%) in optB88-vdW and 0.29 (25%) in RPBE. In rev-vdW-DF2, all of them were too strong. RPBE's error is mostly that of NH₃ and two alkanes, which it binds too weakly or not at all. In rev-vdW-DF2, 7 differences between them of over 0.2 eV (0.61 on average) were 25% off, and 100% had the right sign. So rev-vdW-DF2 missed our pass mark (0.2 eV and 25%, with differences under 50% off and 85% right in sign). Trends between faces are barely tested. No measured case had a halogen, a precursor or a large ligand, or was on Mo or a compound."], "members": [{"member": "NiSi(111)", "rev-vdW-DF2": 2.94, "r²SCAN+rVV10": 3.06, "optB88-vdW": 2.95, "RPBE": 4.11}, {"member": "Pt(111)", "rev-vdW-DF2": 3.37, "r²SCAN+rVV10": 3.59, "optB88-vdW": 3.41, "RPBE": 4.22}], "agreement": {"margin": 0.05, "all methods but RPBE": {"on_each_member's_sign": {"agree": 2, "disagree": 0}, "on_each_pair's_order": {"agree": 1, "disagree": 0}}, "all methods": {"on_each_member's_sign": {"agree": 2, "disagree": 0}, "on_each_pair's_order": {"agree": 1, "disagree": 0}}, "r²SCAN+rVV10 against rev-vdW-DF2": {"on_each_member's_sign": {"agree": 2, "disagree": 0}, "on_each_pair's_order": {"agree": 1, "disagree": 0}, "mean_difference": 0.17, "mean_absolute_difference_as_percent_of_the_mean_size": 5.4, "mean_absolute_difference_in_changes_between_members_as_percent_of_their_mean_size": 23.3}, "optB88-vdW against rev-vdW-DF2": {"on_each_member's_sign": {"agree": 2, "disagree": 0}, "on_each_pair's_order": {"agree": 1, "disagree": 0}, "mean_difference": 0.025, "mean_absolute_difference_as_percent_of_the_mean_size": 0.8, "mean_absolute_difference_in_changes_between_members_as_percent_of_their_mean_size": 7.0}, "RPBE against rev-vdW-DF2": {"on_each_member's_sign": {"agree": 2, "disagree": 0}, "on_each_pair's_order": {"agree": 1, "disagree": 0}, "mean_difference": 1.01, "mean_absolute_difference_as_percent_of_the_mean_size": 32.0, "mean_absolute_difference_in_changes_between_members_as_percent_of_their_mean_size": 74.4}}}]}